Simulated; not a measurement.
{"formula": "AgMnNpS4", "space_group": "Imma", "property": "Bader charges", "method": {"name": "r²SCAN, with Bader's analysis of the density", "program": "our DFT code", "known_error": "In our tests on over 100 crystals, our DFT code's and VASP's mean charges of an element differed by 0.01 e in the median, and by about 0.3 e at most, in perchlorates, where our DFT code's match a calculation with all the electrons."}, "notes": ["Sites are numbered by element in the order of the structure's list, and are given only where an element's atoms differ by 0.05 e or more.", "A Bader charge is not an oxidation state: in a salt it's usually smaller, and in an alloy it also counts how the atoms share the space.", "Our own script averages the atoms' charges, and gives any maximum of the density on a bond between two like atoms of a non-metal or metalloid to those atoms.", "Electrons between the atoms, as in an electride, count as an atom's unless the density has a maximum there.", "The values leave out spin–orbit coupling.", "The remaining notes are on the crystal's structure and ground state.", "A partly filled 5f shell has several states in r²SCAN, and a calculation can end in one that is up to 0.1 eV per atom above the lowest, with another gap and another ranking of the magnetic orders.", "The ground state's moments on neptunium are the spins alone, without the orbital moments that spin–orbit coupling brings. The real moments on neptunium, and their order, may be quite different, or they may vanish.", "r²SCAN puts the filled 5f levels of neptunium too high and the empty ones too low, which can close a gap.", "Without a U, r²SCAN can turn an insulating sulfide or selenide with moments into a metal, as r²SCAN did GaV₄S₈ in our tests, though most such metals had no gap in HSE06 either.", "r²SCAN can give a metal moments that are too large, or that the real one lacks, and can choose the wrong order."], "structure": {"cell": {"a": 7.545, "b": 8.123, "c": 10.035}, "sites": [["Ag", "4e", 0, 0.25, 0.6645], ["Mn", "4c", 0.25, 0.25, 0.25], ["Np", "4a", 0, 0, 0], ["S", "8h", 0, 0.0425, 0.2608], ["S", "8i", 0.2383, 0.25, 0.0102]], "relaxed_in": "r²SCAN", "starting_structure": "a calculated one from the Alexandria database"}, "values": {"mean_charges_e": {"Ag": 0.47, "Mn": 1.33, "Np": 2.03, "S": -0.96}, "charges_of_unlike_sites_e": {"S1": -0.94, "S2": -0.98}, "mean_basin_volumes_Å3": {"Ag": 21.8, "Mn": 10.5, "Np": 19.0, "S": 25.6}}, "ground_state": {"method": "r²SCAN", "program": "our DFT code", "energy_above_hull_meV_per_atom": 24, "magnetic_order": "antiferromagnetic"}, "run_times": {"this_property": ["Our DFT code, r²SCAN single point with Bader charges (28 atoms, 144 k-points, spin-polarised): 4.6 min on 16 vCPUs (Intel Xeon)."]}}